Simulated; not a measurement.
{"formula": "YbPdAl", "space_group": "Pnma", "property": "surface energy and work function", "of": {"face": "(1 0 0)", "termination": "Yb, with Al at 0.74 Å beneath it as cut"}, "method": {"name": "r²SCAN on a slab", "program": "dft", "known_error": "In our r²SCAN tests, work functions were 0.2 eV too low on average and up to 0.7 (37 faces of 16 crystals), and five elements' mean surface energies within 21% of measurement; compounds' are untested."}, "notes": ["The surface stress is rough: in our test on one face of a metal, it went from 0.8 to 1.9 N/m with the mesh and the thickness.", "The slab is bare and stoichiometric. A learned potential (PET-OMat) chose its cut and starting positions, from which r²SCAN relaxed it. A reconstruction may have been missed, and no other thickness was tried.", "The values leave out spin–orbit coupling.", "The remaining notes are on the crystal's structure and ground state.", "r²SCAN binds trivalent Yb too weakly, by about 0.6 eV for each Yb atom beyond its usual error, and divalent YbCl₂ by 0.4, in our tests against measurement. It also puts Yb's filled 4f levels too high, which narrows the gap of a compound of divalent Yb or closes it."], "caution": "The crystal's structure or ground state is in some doubt; see the notes after the results.", "values": {"surface_energy_J_per_m2": 1.29, "work_function_eV": 2.73, "tensile_surface_stress_averaged_over_directions_N_per_m": 1.4, "outer_atoms_move_out_from_slab_middle_A": {"Yb": -0.08}}, "structure": {"cell": {"a": 6.952, "b": 4.285, "c": 7.897}, "sites": [["Yb", "4c", 0.0315, 0.25, 0.1774], ["Pd", "4c", 0.2755, 0.25, 0.8764], ["Al", "4c", 0.1387, 0.25, 0.5602]], "relaxed_in": "r²SCAN", "starting_structure": "a calculated one from the Materials Project", "slab": {"atoms": 24, "thickness_A": 13.9, "surface_cell": {"a": 4.29, "b": 7.9, "gamma": 90.0}}}, "ground_state": {"method": "r²SCAN", "program": "dft", "energy_above_hull_meV_per_atom": 0, "magnetic_order": "none"}, "notes_on_the_results": {"notes": ["The cut breaks 17.7 Yb–Al (3.21 to 3.31 Å), 11.8 Yb–Pd (3.05 Å), 5.9 Al–Al (3.04 Å), 5.9 Pd–Al (2.57 Å) and 5.9 Yb–Yb (3.55 Å) bonds per nm², for the two new faces together.", "The remaining notes are on the crystal's structure and ground state.", "Learned potentials relaxed some other structures of this formula and put them higher, and DFT didn't calculate them, so one may still be lower.", "Spin–orbit coupling takes the ground state's density of states at the Fermi level from 0.91 to 2.11 per eV per atom. So large a change may come from a sharp peak, and is then unreliable."]}, "run_times": {"this_property": ["The learned potential PET-OMat, first guess at the structure, which DFT may not use (12 atoms): 9 s on 4 vCPUs (Intel Xeon).", "The learned potential PET-OMat, screening and relaxations of candidate slabs, 4 runs (at most 112 atoms): from 34 s (1 face) to 2.4 min (13 faces) on 16 vCPUs (Intel Xeon), summing to 4.4 min.", "r²SCAN relaxation in a fixed cell, 3 runs (cell with vacuum, 4 steps): from 42 s (24 atoms, 45 k-points) to 82 s (24 atoms, 54 k-points) on 16 vCPUs, summing to 3.2 min.", "r²SCAN single point, 6 runs: from 26 s (12 atoms, 910 k-points) to 91 s (36 atoms, 78 k-points, cell with vacuum) on 16 vCPUs (Intel Xeon), summing to 4.8 min.", "Together these used 3.3 vCPU-hours.", "These runs were for 3 cuts of its faces together."]}}